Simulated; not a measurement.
{"formula": "CuMn3O8", "space_group": "R-3m", "property": "optical response and colour of a metal", "method": {"name": "r²SCAN+U+rVV10 (U = 3 eV on Cu and 1.7 eV on Mn)", "program": "dft", "known_error": "In our tests on 21 metals, its reflectance near 633 nm missed the measured one by 4 percentage points in the median, but by 19 to 28 in copper, TiN and AuAl₂, and in an earlier test by 38 in VN."}, "notes": ["The spectrum is that of independent particles, without local fields or spin–orbit coupling. The free electrons' damping isn't calculated, but taken as 0.1 eV. The transitions between bands are smeared by 0.1 eV, and their lifetimes, which would smooth peaks and dips, are left out.", "A reflectance is a flat surface's at normal incidence, and the colour is that of its mirror reflection in daylight. They and ε are means over polarisations. The film is free-standing and has that mean ε, and the sunlight is AM1.5G. The sphere is far smaller than the wavelength, and a value for a range is a mean over photon energy. The dip is the lowest clear local minimum from 390 to 750 nm, and its place is only rough.", "These are the figures of the magnetic order that is given, and can change much with that order. The plasma energy and colour can be far off if the moments are false. Local fields would change ε most for light polarised perpendicular to its layers.", "The remaining notes are on the crystal's structure and ground state.", "r²SCAN+U+rVV10 can choose the wrong magnetic order, or give one to a crystal that really has none."], "caution": "Some of these results are doubtful; see the notes after them.", "structure": {"cell": {"a": 5.73, "c": 13.105}, "sites": [["Cu", "3a", 0, 0, 0], ["Mn", "9e", 0.5, 0, 0], ["O", "6c", 0, 0, 0.2608], ["O", "18h", 0.1642, 0.8358, 0.5941]], "relaxed_in": "r²SCAN+U+rVV10 (U = 3 eV on Cu and 1.7 eV on Mn)", "starting_structure": "a calculated one from the Alexandria database"}, "values": {"unscreened_plasma_energy_of_free_electrons_eV": null, "polarisation_of_plasmon_and_onset": "none, as they are those of the mean ε", "lowest_plasmon_eV": null, "interband_onset_eV": null, "reflectance_percent": {"450 nm": 30, "550 nm": 22, "633 nm": 24, "650 nm": 24}, "permittivity_at_633_nm": {"ε1": 5.9, "ε2": 4.2}, "dip_in_reflectance": {"wavelength_nm": 560, "reflectance_percent": 22}, "interband_ε2": {"0.5 eV": 13, "0.75 eV": 1.9, "1 eV": 2.8, "1.25 eV": 4.2, "1.5 eV": 5.9, "2 eV": 4.0, "3 eV": 7.5, "5 eV": 6.5}, "colour_CIELAB": {"L*": 55, "a*": 5, "b*": -10, "C*": 11}, "sunlight_absorbed_by_an_opaque_piece_percent": 73, "daylight_through_a_10_nm_film_percent": 66, "width_of_hyperbolic_range_eV": 0.09, "absorption_of_a_small_sphere_in_water_um2_per_um3": {"400 to 700 nm": 7.9, "700 to 1350 nm": 4.4}, "mean_interband_ε2_from_800_to_2500_nm": 4.0}, "ground_state": {"method": "r²SCAN+U+rVV10", "program": "dft", "energy_above_hull_meV_per_atom": 187, "magnetic_order": "ferrimagnetic", "kind_of_order_is_decided_in_this_method": false}, "notes_on_the_results": {"notes": ["In this method it is a semimetal, whose few free carriers depend on how the Fermi level is smeared. Their plasma energy comes out about 1.0 eV (1.1 across c and 0.8 along c), which is too rough to count as a value, and the plasmon gets none either.", "Up to 8 eV, the mean ε₂ of the transitions between bands has local peaks of 6.2 at 1.6 eV, 9.9 at 4.2 eV and 5.8 at 6.4 eV. It is already over 1 at 0.3 eV, the lowest energy that is looked at, so no onset is given.", "At 633 nm, depending on the polarisation, it reflects 26% across c and 20% along c, a contrast of 6 points.", "Between 0.5 and 5 eV, a small sphere of it in water absorbs with its most prominent peak at 0.70 eV, where its cross-section for each volume is 13 μm² per μm³ and ε is −2.6 + 3.6i for the polarisation that absorbs most. By 5 eV that cross-section has risen further, to 42. The sphere's plasmon needs ε₁ near −3.5 and a small ε₂.", "From 0.57 eV to 0.66 eV the crystal is hyperbolic: ε₁ is negative for one polarisation and positive for another, and in both larger in size than ε₂. The loss matters least at 0.60 eV, where ε is −9.2 + 7.3i across c and 2.8 + 1.5i along c. Its lower end is set by the positive ε₁, and just beyond it ε is 1.9 + 2.1i along c. Its upper end is set by the negative ε₁, and just beyond it ε is −4.3 + 4.4i across c.", "The remaining notes are on the crystal's structure and ground state.", "The magnetic order is undecided, since the lowest states are too close to rank with confidence.", "The Cu ions lie on a symmetry axis and, by a rough count from the net moment, may have their d level partly filled, and no run started from a Jahn–Teller distortion that alternates from ion to ion. So r²SCAN+U+rVV10 could have missed a gap that needs such a distortion, or an order of the orbitals or charges.", "The crystal comes out as a metal with its U, which suits insulators: a U favours moments, and an order of charges or orbitals that would open a gap can be missed."]}, "run_times": {"this_property": ["r²SCAN+U+rVV10 single point with independent-particle optics (12 atoms, 784 k-points, 57 empty bands, spin-polarised): 14 min on 16 vCPUs (AMD EPYC)."]}}